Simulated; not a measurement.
{"formula": "SrIn3Bi2", "space_group": "C2/m", "property": "electric field gradients and quadrupole couplings", "method": {"name": "r²SCAN+rVV10", "program": "dft", "known_error": "In our tests on 74 crystals, 83 quadrupole couplings of various elements lay typically 10% from the measured ones, and within 25% four times in five, though small ones can be far off."}, "notes": ["The gradients are for atoms at rest. Vzz is the tensor's principal value of largest size. A coupling is the size of eQVzz/h, for the isotope's tabulated quadrupole moment Q (Stone, IAEA, INDC(NDS)-0833, 2021, and for Bi arXiv:2503.19488). A site's number counts its element's sites in the structure's order. The gradients are calculated with harder PAW data than usual, which can change the gradients at elements other than Bi by about a tenth.", "Spin–orbit coupling is left out, which can move the gradients at and beside In and Bi. In our tests it moved some heavy elements' by next to nothing, and Bi's in Bi₂Se₃ by over half."], "caution": "Some of these results are doubtful; see the notes after them.", "values": {"sites": {"Sr": {"Vzz_1e21_V_per_m2": 0.93, "asymmetry": 0.96, "isotope": "87Sr", "quadrupole_coupling_size_MHz": 6.89, "highest_NQR_line_MHz": 1.06}, "In1": {"Vzz_1e21_V_per_m2": 1.91, "asymmetry": 0.8, "isotope": "115In", "quadrupole_coupling_size_MHz": 35.6, "highest_NQR_line_MHz": 5.62}, "In2": {"Vzz_1e21_V_per_m2": -12.3, "asymmetry": 0.27, "isotope": "115In", "quadrupole_coupling_size_MHz": 230, "highest_NQR_line_MHz": 38.1}, "In3": {"Vzz_1e21_V_per_m2": -3.47, "asymmetry": 0.01, "isotope": "115In", "quadrupole_coupling_size_MHz": 64.7, "highest_NQR_line_MHz": 10.8}, "Bi1": {"Vzz_1e21_V_per_m2": -34.8, "asymmetry": 0.08, "Vzz_axis": "at 76° to its shortest bond (to In)", "isotope": "209Bi", "quadrupole_coupling_size_MHz": 355, "highest_NQR_line_MHz": 59.2}, "Bi2": {"Vzz_1e21_V_per_m2": 41.7, "asymmetry": 0.21, "Vzz_axis": "towards a neighbouring In", "isotope": "209Bi", "quadrupole_coupling_size_MHz": 425, "highest_NQR_line_MHz": 70.6}}}, "structure": {"cell": {"a": 16.683, "b": 4.989, "c": 9.235, "beta": 99.53}, "sites": [["Sr", "4i", 0.1644, 0, 0.2927], ["In", "4i", 0.0788, 0, 0.9042], ["In", "4i", 0.3078, 0, 0.0009], ["In", "4i", 0.4001, 0, 0.442], ["Bi", "4i", 0.1921, 0, 0.6745], ["Bi", "4i", 0.4795, 0, 0.7646]], "relaxed_in": "r²SCAN+rVV10", "starting_structure": "a calculated one from the Alexandria database"}, "ground_state": {"method": "r²SCAN+rVV10", "program": "dft", "energy_above_hull_meV_per_atom": 63, "magnetic_order": "none"}, "notes_on_the_results": {"notes": ["By Löwdin's projections, Bi1's p orbital along the axis of Vzz holds 1.25 electrons, and the two across it 1.11 each on average; Bi2's p orbital along the axis of Vzz holds 0.99 electrons, and the two across it 1.18 each on average. These counts move charge from anions to cations, so they compare only between sites with like neighbours, and to about 0.03 electron. In our tests an imbalance of under 0.2 electron followed the gradient poorly.", "At Sr, In1, In2 and In3, a coarser mesh of k-points may change the gradient by up to a quarter, or by 0.04 × 10²¹ V/m² where it is small.", "Where the asymmetry is near 1, Vzz's sign and axis say little."]}, "run_times": {"this_property": ["r²SCAN+rVV10 single point with electric field gradients, 2 runs (12 atoms, 800 eV cutoff): 67 s (270 k-points) and 92 s (540 k-points) on 16 vCPUs (AMD EPYC).", "r²SCAN+rVV10 single point (12 atoms, 270 k-points): 27 s on 16 vCPUs (AMD EPYC).", "Together these used 50 vCPU-minutes."]}}